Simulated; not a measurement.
{"formula": "Pr3AlN", "space_group": "Pm-3m", "property": "surface energy and work function", "of": {"face": "(1 1 1)", "termination": "half a plane of N, with Pr3Al at 1.45 Å beneath it as cut"}, "method": {"name": "r²SCAN+rVV10 on a slab", "program": "our DFT code", "known_error": "In our r²SCAN tests, work functions were 0.2 eV too low on average and up to 0.7 (37 faces of 16 crystals), and five elements' mean surface energies within 21% of measurement; compounds' are untested."}, "notes": ["The surface stress is rough: in our test on one face of a metal, it went from 0.8 to 1.9 N/m with the mesh and the thickness.", "The cut leaves half of one plane on each side, and a face that ends in a whole plane can have very different values.", "The cut breaks 13.7 Pr–Al (3.56 Å), 13.7 Pr–Pr (3.56 Å) and 6.9 Pr–N (2.51 Å) bonds per nm², for the two new faces together.", "The slab is bare and stoichiometric. A learned potential (PET-OMat) chose its cut and starting positions, from which r²SCAN+rVV10 relaxed it. A reconstruction may have been missed, and no other thickness was tried.", "The remaining notes are on the crystal's structure and ground state.", "Pr is calculated as trivalent, with its 4f electrons held in the core, so their moment and levels are left out. Its PAW file is pslibrary's, regenerated with an added f projector that was set by agreement with VASP."], "structure": {"cell": {"a": 5.028}, "sites": [["Pr", "3c", 0, 0.5, 0.5], ["Al", "1a", 0, 0, 0], ["N", "1b", 0.5, 0.5, 0.5]], "relaxed_in": "r²SCAN+rVV10", "starting_structure": "a calculated one from the Materials Project", "slab": {"atoms": 50, "thickness_A": 14.5, "surface_cell": {"a": 7.11, "b": 12.32, "gamma": 90.0}}}, "values": {"surface_energy_J_per_m2": 1.44, "work_function_eV": 3.55, "tensile_surface_stress_averaged_over_directions_N_per_m": 0.8, "outer_atoms_move_out_from_slab_middle_A": {"N": -0.48}}, "ground_state": {"method": "r²SCAN+rVV10", "program": "our DFT code", "energy_above_hull_meV_per_atom": 0, "magnetic_order_without_4f_moments": "none"}, "notes_on_the_results": {"notes": ["Another cut of this face gives 1.49 J/m², as the mean of its two sides."]}, "run_times": {"this_property": ["The learned potential PET-OMat, first guess at the structure, which DFT may not use (5 atoms): 7 s on 4 vCPUs (AMD EPYC).", "The learned potential PET-OMat, screening and relaxations of candidate slabs, 3 runs (at most 112 atoms): from 33 s (1 face) to 1.7 min (7 faces) on 16 vCPUs (Intel Xeon), summing to 3.2 min.", "Our DFT code, r²SCAN+rVV10 relaxation in a fixed cell, 4 runs (cell with vacuum): from 18 s (15 atoms, 64 k-points, 5 steps) to 95 s (50 atoms, 18 k-points, 8 steps) on 16 vCPUs (AMD EPYC), summing to 3.4 min.", "Our DFT code, r²SCAN+rVV10 single point, 5 runs: from 20 s (15 atoms, 121 k-points, cell with vacuum) to 72 s (50 atoms, 40 k-points, cell with vacuum) on 16 vCPUs, summing to 3.4 min.", "Our DFT code, r²SCAN+rVV10 single point, 3 runs (5 atoms): from 14 s (1,573 k-points) to 33 s (1,672 k-points) on 4 vCPUs (AMD EPYC), summing to 75 s.", "Together these used 2.8 vCPU-hours.", "These runs were for 4 cuts of its faces together."]}}